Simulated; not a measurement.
{"material": "amorphous Ti₀.₈Ga₀.₂O₁.₉ on GaAs", "family": "amorphous insulators on silicon, germanium and other cubic channels", "design": {"channel": "GaAs", "host": "Ti", "guest": "Ga", "share": 0.2, "nitrogen": 0}, "what": "one cell of amorphous Ti₀.₈Ga₀.₂O₁.₉", "formula": "Ga8Ti32O76", "method": "Quenched from the melt with the learned potential PET-MAD, which also gave the vibrations, and relaxed with its cell in r²SCAN (our DFT code). The gap with vibrations is from one snapshot, so its difference from the gap at rest is noisy. A gap is at Γ. It passes over one filled level for every 20 anions, and up to as many empty ones that are spread over fewer than ten atoms. The number of empty levels that are passed over is 0 in r²SCAN, 0 in HSE06, and in dielectric-dependent PBE0 0 at rest and 1 in the snapshot. So those four gaps may not all end on the same level. With no empty level passed over in each, and the same filled ones, the gaps would be 3.45, 4.63, 5.42 and 5.06 eV. Our DFT code is version 0.2.0, and VASP is version 6.6.1, in our patched build r10. PET-MAD gives forces in two ways, as the gradient of its energy and by a quicker direct prediction, which needn't agree with it. This cell was quenched with the gradient, and the glasses in the method's own check against measurements with the direct forces. The optical permittivity is from r²SCAN in VASP.", "check_against_measurements": {"summary": "This method failed its check, against internal photoemission from one group on 12 channels and photoemission from seven groups on silicon. Between channels, a change in the insulator's conduction edge over the channel's valence edge was 0.68 eV off (root mean square), where 0.5 was allowed and predicting no change gives 0.70. A change of insulator was 0.69 eV off for electrons, against 0.64, and 0.87 for holes, against 0.92. Without silica, both were about twice as far off as predicting no change. Against internal photoemission, the conduction edges of insulators other than silica lay 0.5 eV too low on silicon, on average, and 0.5 eV too high on germanium. Barriers for holes were 0.7 eV too high on average, and Al₂O₃'s and HfO₂'s on silicon 0.9 to 2.3 eV too high. Nine of the alloy channels weren't compared, SiGe among them. The channel's gap, which the barrier for electrons subtracts, is unchecked, as are the density, the permittivity and the bonds.", "properties": {}}, "caveats": ["By our own rule, a cell is partly crystallised if its cations' strongest Bragg peak is over half a perfect crystal's. Glassy ones have 0.15 to 0.4 of it, and some lie between.", "The hybrid's gaps of these glasses can miss those of real films by about 2 eV either way. Silica's is 9.9 eV against a measured 8.9 (Afanas'ev and Stesmans, 2000)."], "quench_ps": 14.7, "partly_crystallised": false, "density_g_cm3": 3.289, "optical_permittivity_zz": 3.967, "gap_ev": {"r2scan": 3.447, "hse06": 4.632, "dielectric_dependent_pbe0": 5.418, "dielectric_dependent_pbe0_with_vibrations": 5.098}, "cations": {"Ga": {"anions_around": 4.125, "median_bond_angstrom": 1.857}, "Ti": {"anions_around": 5.0, "median_bond_angstrom": 1.876}}, "largest_force_left_ev_angstrom": 0.02, "structure_from_learned_potential": {"lattice_angstrom": [[11.839, 0.0, 0.0], [0.0, 11.839, 0.0], [0.0, 0.0, 11.839]], "sites_fractional": [["O", 0.1821, 0.7134, 0.0375], ["Ti", 0.8895, 0.9492, 0.7685], ["O", 0.4706, 0.4012, 0.7461], ["Ti", 0.9313, 0.471, 0.7925], ["Ti", 0.2247, 0.7838, 0.4492], ["O", 0.8193, 0.3944, 0.534], ["O", 0.2702, 0.4332, 0.9125], ["Ti", 0.715, 0.4036, 0.1862], ["Ga", 0.3527, 0.745, 0.6626], ["O", 0.9442, 0.9604, 0.3645], ["O", 0.7992, 0.7288, 0.0404], ["O", 0.8466, 0.7694, 0.4953], ["O", 0.8681, 0.4463, 0.1648], ["O", 0.0859, 0.7427, 0.4101], ["Ti", 0.4053, 0.1948, 0.0168], ["O", 0.9919, 0.6159, 0.1407], ["O", 0.0976, 0.3285, 0.198], ["Ti", 0.5558, 0.5531, 0.7433], ["O", 0.4299, 0.6344, 0.1978], ["O", 0.4842, 0.1146, 0.1245], ["O", 0.6179, 0.8103, 0.3979], ["Ti", 0.5198, 0.8958, 0.4782], ["O", 0.1863, 0.24, 0.703], ["Ti", 0.7295, 0.7096, 0.3833], ["O", 0.8493, 0.2152, 0.3915], ["O", 0.0722, 0.4162, 0.8014], ["Ti", 0.5884, 0.6121, 0.1531], ["Ga", 0.1978, 0.3183, 0.5658], ["O", 0.3503, 0.2513, 0.8547], ["Ti", 0.2062, 0.0836, 0.4146], ["O", 0.8698, 0.917, 0.9155], ["Ga", 0.6814, 0.4582, 0.4993], ["Ti", 0.0105, 0.0051, 0.2323], ["O", 0.2061, 0.7834, 0.6133], ["O", 0.1029, 0.0862, 0.5425], ["Ti", 0.6197, 0.9523, 0.7556], ["O", 0.4595, 0.9232, 0.2811], ["O", 0.9367, 0.123, 0.735], ["O", 0.4349, 0.6155, 0.6536], ["O", 0.5756, 0.7628, 0.1248], ["Ti", 0.1847, 0.1964, 0.195], ["O", 0.2873, 0.2471, 0.0916], ["Ti", 0.7701, 0.1201, 0.0921], ["O", 0.8961, 0.0733, 0.1608], ["Ti", 0.4444, 0.1887, 0.4991], ["O", 0.6563, 0.2317, 0.7778], ["Ti", 0.4197, 0.4128, 0.8944], ["Ti", 0.0248, 0.4637, 0.2205], ["O", 0.4575, 0.0467, 0.4609], ["O", 0.2852, 0.2093, 0.4876], ["O", 0.1193, 0.1887, 0.903], ["O", 0.5963, 0.9071, 0.6092], ["Ti", 0.1189, 0.7162, 0.1698], ["Ti", 0.7421, 0.8614, 0.987], ["O", 0.3328, 0.0678, 0.9382], ["O", 0.8461, 0.7474, 0.2864], ["O", 0.9013, 0.5369, 0.9276], ["O", 0.3509, 0.4478, 0.3156], ["O", 0.6997, 0.5282, 0.0726], ["Ti", 0.8549, 0.5877, 0.0608], ["O", 0.2998, 0.1227, 0.2847], ["O", 0.7002, 0.9863, 0.0692], ["O", 0.7199, 0.6089, 0.5056], ["O", 0.675, 0.3744, 0.3477], ["O", 0.1282, 0.0729, 0.1142], ["O", 0.5153, 0.4689, 0.4641], ["O", 0.6409, 0.8538, 0.8711], ["O", 0.403, 0.8172, 0.5307], ["O", 0.0471, 0.8544, 0.1997], ["Ti", 0.1827, 0.3164, 0.8454], ["Ti", 0.8098, 0.1967, 0.806], ["Ti", 0.4304, 0.8043, 0.1818], ["O", 0.5064, 0.5509, 0.8874], ["O", 0.4924, 0.0292, 0.7883], ["O", 0.2772, 0.4413, 0.5881], ["O", 0.8329, 0.8252, 0.7059], ["O", 0.3086, 0.7949, 0.804], ["O", 0.6297, 0.1016, 0.31], ["Ga", 0.1763, 0.0591, 0.9668], ["Ti", 0.4938, 0.3953, 0.3209], ["Ti", 0.3036, 0.5934, 0.2869], ["Ti", 0.9263, 0.3349, 0.4515], ["O", 0.4702, 0.2451, 0.3466], ["O", 0.3097, 0.6358, 0.4403], ["O", 0.8156, 0.1668, 0.9535], ["O", 0.5498, 0.4419, 0.1859], ["O", 0.8978, 0.585, 0.6884], ["O", 0.0509, 0.3096, 0.5321], ["O", 0.163, 0.563, 0.2342], ["O", 0.0914, 0.1205, 0.317], ["O", 0.1582, 0.9154, 0.9099], ["O", 0.2447, 0.03, 0.7198], ["O", 0.2663, 0.756, 0.2617], ["Ti", 0.089, 0.1056, 0.6851], ["Ga", 0.1836, 0.8841, 0.7458], ["Ga", 0.2675, 0.8133, 0.957], ["Ti", 0.3641, 0.1124, 0.7787], ["O", 0.7487, 0.0368, 0.7561], ["O", 0.7153, 0.2612, 0.1449], ["O", 0.6423, 0.4423, 0.6548], ["O", 0.6044, 0.2414, 0.5253], ["O", 0.6671, 0.6045, 0.2814], ["O", 0.6697, 0.6551, 0.7233], ["O", 0.2285, 0.9338, 0.4187], ["Ti", 0.5747, 0.2996, 0.6776], ["Ga", 0.3833, 0.5259, 0.5292], ["O", 0.4908, 0.3216, 0.9954], ["O", 0.373, 0.8558, 0.057], ["Ga", 0.6973, 0.2154, 0.3904], ["Ti", 0.7977, 0.6857, 0.6385], ["Ti", 0.4812, 0.0821, 0.2709], ["Ti", 0.945, 0.8103, 0.3823], ["O", 0.9783, 0.4546, 0.3588], ["O", 0.0429, 0.9445, 0.7183], ["O", 0.4396, 0.2003, 0.6557], ["O", 0.8513, 0.3421, 0.7885]]}, "structure_after_r2scan": {"lattice_angstrom": [[11.586, 0.183, 0.572], [0.183, 11.597, -0.027], [0.572, -0.027, 12.452]], "sites_fractional": [["O", 0.2, 0.7125, 0.0275], ["Ti", 0.8733, 0.9409, 0.7962], ["O", 0.466, 0.3828, 0.6942], ["Ti", 0.9115, 0.4818, 0.7977], ["Ti", 0.2293, 0.8077, 0.4948], ["O", 0.8755, 0.3475, 0.5224], ["O", 0.2556, 0.4334, 0.8869], ["Ti", 0.7293, 0.4122, 0.2008], ["Ga", 0.3559, 0.7487, 0.6799], ["O", 0.9212, 0.9634, 0.3517], ["O", 0.7965, 0.7301, 0.0775], ["O", 0.8298, 0.7906, 0.5122], ["O", 0.8844, 0.4522, 0.1608], ["O", 0.0901, 0.7854, 0.4517], ["Ti", 0.4081, 0.1947, 0.0261], ["O", 0.0067, 0.6166, 0.1267], ["O", 0.0875, 0.3291, 0.2308], ["Ti", 0.5455, 0.5342, 0.6988], ["O", 0.4477, 0.6505, 0.2274], ["O", 0.5002, 0.1404, 0.1282], ["O", 0.6288, 0.8, 0.4065], ["Ti", 0.5432, 0.8884, 0.5043], ["O", 0.1276, 0.2464, 0.6856], ["Ti", 0.7505, 0.6952, 0.3867], ["O", 0.872, 0.2095, 0.3478], ["O", 0.0592, 0.4388, 0.7856], ["Ti", 0.6055, 0.6193, 0.1666], ["Ga", 0.1946, 0.3066, 0.5575], ["O", 0.3184, 0.2578, 0.7878], ["Ti", 0.1965, 0.0949, 0.4222], ["O", 0.8521, 0.8955, 0.9292], ["Ga", 0.7494, 0.4358, 0.4924], ["Ti", 0.0009, 0.0075, 0.2251], ["O", 0.2044, 0.7933, 0.6438], ["O", 0.0826, 0.0674, 0.5518], ["Ti", 0.6241, 0.9223, 0.7728], ["O", 0.46, 0.9369, 0.2495], ["O", 0.9174, 0.1171, 0.758], ["O", 0.4058, 0.6028, 0.65], ["O", 0.5758, 0.7613, 0.1037], ["Ti", 0.187, 0.1991, 0.2101], ["O", 0.2891, 0.2603, 0.105], ["Ti", 0.7465, 0.1109, 0.1127], ["O", 0.8858, 0.063, 0.1462], ["Ti", 0.4625, 0.1667, 0.4973], ["O", 0.6526, 0.2348, 0.7656], ["Ti", 0.4018, 0.3929, 0.8449], ["Ti", 0.0258, 0.4787, 0.2266], ["O", 0.493, 0.0284, 0.4403], ["O", 0.3011, 0.1844, 0.5108], ["O", 0.1041, 0.2097, 0.9054], ["O", 0.616, 0.9045, 0.6198], ["Ti", 0.1259, 0.7203, 0.1561], ["Ti", 0.7105, 0.8441, 0.0102], ["O", 0.3305, 0.1011, 0.9359], ["O", 0.8935, 0.7264, 0.3184], ["O", 0.8979, 0.5635, 0.923], ["O", 0.342, 0.4596, 0.3165], ["O", 0.7083, 0.5227, 0.0799], ["Ti", 0.8658, 0.5904, 0.0632], ["O", 0.3049, 0.1377, 0.2949], ["O", 0.6779, 0.9752, 0.0836], ["O", 0.7558, 0.5921, 0.4957], ["O", 0.6975, 0.3787, 0.3599], ["O", 0.1285, 0.0935, 0.1173], ["O", 0.4913, 0.4748, 0.4668], ["O", 0.6276, 0.8319, 0.892], ["O", 0.4093, 0.8225, 0.5551], ["O", 0.0571, 0.8651, 0.1836], ["Ti", 0.1624, 0.3242, 0.8229], ["Ti", 0.7885, 0.1989, 0.8312], ["Ti", 0.424, 0.8149, 0.1703], ["O", 0.5006, 0.5232, 0.8373], ["O", 0.4831, 0.9984, 0.7941], ["O", 0.2352, 0.4487, 0.5778], ["O", 0.803, 0.8261, 0.7255], ["O", 0.3122, 0.8031, 0.8144], ["O", 0.652, 0.105, 0.2761], ["Ga", 0.1684, 0.0864, 0.9719], ["Ti", 0.4851, 0.404, 0.3383], ["Ti", 0.3, 0.6142, 0.2955], ["Ti", 0.9667, 0.3094, 0.4042], ["O", 0.4814, 0.2442, 0.3594], ["O", 0.2989, 0.6583, 0.4421], ["O", 0.7705, 0.164, 0.9709], ["O", 0.5622, 0.454, 0.2125], ["O", 0.8709, 0.5852, 0.691], ["O", 0.1119, 0.2641, 0.4464], ["O", 0.1577, 0.5791, 0.2462], ["O", 0.0951, 0.096, 0.3145], ["O", 0.1615, 0.9353, 0.9259], ["O", 0.2376, 0.0378, 0.7273], ["O", 0.2675, 0.7628, 0.23], ["Ti", 0.0704, 0.0965, 0.6882], ["Ga", 0.1793, 0.8919, 0.7747], ["Ga", 0.2776, 0.8301, 0.9622], ["Ti", 0.3688, 0.1039, 0.7695], ["O", 0.7273, 0.0294, 0.7956], ["O", 0.7275, 0.2713, 0.1591], ["O", 0.6629, 0.4256, 0.6254], ["O", 0.6286, 0.2175, 0.5072], ["O", 0.6986, 0.6112, 0.2753], ["O", 0.634, 0.6649, 0.6848], ["O", 0.2543, 0.9486, 0.437], ["Ti", 0.5913, 0.2809, 0.6513], ["Ga", 0.3519, 0.5329, 0.528], ["O", 0.4717, 0.3048, 0.9432], ["O", 0.3794, 0.8761, 0.0505], ["Ga", 0.7139, 0.2107, 0.3665], ["Ti", 0.7829, 0.6968, 0.6389], ["Ti", 0.4889, 0.0899, 0.2648], ["Ti", 0.9458, 0.8261, 0.4119], ["O", 0.9567, 0.4675, 0.3572], ["O", 0.0338, 0.9364, 0.7449], ["O", 0.4688, 0.1598, 0.6465], ["O", 0.8371, 0.3475, 0.8198]]}, "run_times": ["r²SCAN and HSE06 on the channel's crystal in our DFT code (8 atoms): 46 s on 16 vCPUs (Intel Xeon).", "melt and quench of the insulator on the channel with PET-MAD, 10 runs (245 atoms): 866 to 1,186 s each on 16 vCPUs (Intel Xeon).", "r²SCAN relaxation of the stack in our DFT code, 10 runs (245 atoms): 267 to 731 s each on 16 vCPUs (Intel Xeon).", "melt, quench and vibrations of the glass with PET-MAD, on its energy's gradient, 6 runs (116 atoms): 4,272 to 4,612 s each on 4 vCPUs (AMD EPYC).", "r²SCAN relaxation of the glass in our DFT code, 6 runs (116 atoms): 158 to 660 s each on 16 vCPUs (AMD EPYC).", "levels of the glass in our DFT code, once with HSE06 and twice with dielectric-dependent PBE0, 6 runs (116 atoms): 365 to 1,112 s each on 16 vCPUs (AMD EPYC, Intel Xeon)."]}